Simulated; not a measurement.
{"formula": "CoNi14Cu", "space_group": "Amm2", "property": "relaxed structure and formation energy", "method": {"name": "r²SCAN", "program": "dft", "known_error": "On magnetic metals in our tests, it missed measured formation enthalpies by 0.08 eV per atom and volumes by 2% on average. Its competing phases and elements may have used any of our builds. Put on one zero, their energies agreed within 0.13 meV per atom in nine of ten, but about one magnetic run in fifty ended in another state."}, "notes": ["A learned potential took the relaxation's first steps, and DFT finished it. No distortion of lower symmetry was looked for, except any that an order of spins or orbitals brings, so the crystal may be unstable against one.", "The hull is built from a list of measured and predicted phases of these elements, in the same method. Most of those were relaxed by a learned potential and then loosely by DFT, which in a few left the potential's cell as it was.", "In our tests the cohesive energies of 22 transition metals missed by 0.4 eV per atom on average, and a compound carries its elements' errors in proportion.", "The states at the Fermi level are averaged over about 0.1 eV.", "A label such as Ni1 counts that element's sites, in the structure's order.", "The formation energy is relative to ferromagnetic fcc Co (lower in r²SCAN than its usual form), ferromagnetic fcc Ni and fcc Cu.", "Our list of phases has no other structure of this formula, so none was compared.", "r²SCAN puts the magnetic metals Cr, Fe and Co too low in energy beside many of their compounds, so one that has been made can seem unstable, most of all where that element is among its competing phases. In our tests, the formation energies of CoSb, Co₂P, Zr₂Co, HfCo₂, FeGe, FeSi and Cr₃Si lay about 0.1 to 0.2 eV per atom above measured ones, but those of Pt's alloys with Cr or Fe (CrPt₃, FePt, FePt₃ and Fe₃Pt) lay about as far below.", "r²SCAN can give a metal moments that are too large, or that the real one lacks, and can choose the wrong order."], "structure": {"cell": {"a": 8.073, "b": 4.941, "c": 8.514}, "sites": [["Co", "2a", 0, 0, 0], ["Ni", "2b", 0.5, 0, 0.1639], ["Ni", "2b", 0.5, 0, 0.6634], ["Ni", "4c", 0.2488, 0, 0.8324], ["Ni", "4c", 0.251, 0, 0.3311], ["Ni", "4d", 0, 0.2489, 0.7491], ["Ni", "4e", 0.5, 0.2495, 0.9134], ["Ni", "8f", 0.2501, 0.2495, 0.0817], ["Cu", "2a", 0, 0, 0.4987]], "relaxed_in": "r²SCAN", "before_relaxation": {"source": "a calculated one from the Alexandria database", "space_group": "Amm2", "cell": {"a": 8.149, "b": 4.984, "c": 8.631}, "sites": [["Co", "2a", 0, 0, 0], ["Ni", "2b", 0.5, 0, 0.1665], ["Ni", "2b", 0.5, 0, 0.6666], ["Ni", "4c", 0.2482, 0, 0.8338], ["Ni", "4c", 0.2516, 0, 0.3326], ["Ni", "4d", 0, 0.2495, 0.7498], ["Ni", "4e", 0.5, 0.2496, 0.9164], ["Ni", "8f", 0.25, 0.2484, 0.0834], ["Cu", "2a", 0, 0, 0.4996]]}}, "values": {"formation_energy_eV_per_atom": 0.034, "energy_above_hull_meV_per_atom": 37, "cohesive_energy_eV_per_atom": 4.58, "band_gap_eV": 0.0, "states_at_fermi_level_per_eV_per_atom": 1.14, "unenhanced_sommerfeld_coefficient_mJ_per_K2_per_mol_of_atoms": 2.68, "density_g_per_cm3": 9.23, "volume_Å3_per_atom": 10.61, "magnetic_order": "ferromagnetic", "kind_of_order_is_decided_in_this_method": true, "net_moment_μB_per_formula_unit": 11.74, "dimensions_of_bonding": 3, "is_polar": true, "nearest_neighbours_Å": {"Ni–Ni": 2.45, "Co–Ni": 2.46, "Ni–Cu": 2.46}, "neighbours": {"Co": "10 Ni (6 at 2.46 and 4 at 2.47 Å) and 2 Cu at 2.47 Å [anticuboctahedron]", "Ni1, Ni2 and Ni6": "12 Ni at 2.46 to 2.49 Å [anticuboctahedron]", "Ni3": "11 Ni at 2.45 to 2.49 Å and 1 Co at 2.46 Å [cuboctahedron]", "Ni4": "11 Ni (5 at 2.46, 4 at 2.47 and 2 at 2.48 Å) and 1 Cu at 2.48 Å [cuboctahedron]", "Ni5": "2 Co at 2.46 Å, 8 Ni (3 at 2.46, 2 at 2.47 and 3 at 2.48 Å) and 2 Cu at 2.46 Å [anticuboctahedron]", "Ni7": "10 Ni at 2.45 to 2.48 Å, 1 Co at 2.47 Å and 1 Cu at 2.47 Å [cuboctahedron]", "Cu": "10 Ni (4 at 2.46, 4 at 2.47 and 2 at 2.48 Å) and 2 Co at 2.47 Å [anticuboctahedron]"}, "lowest_mixture_of_other_formulas": [{"formula": "CoNi8", "space_group": "I4/mmm", "share_of_atoms": 0.562, "formation_energy_eV_per_atom": -0.007, "structure_is_from": "Alexandria"}, {"formula": "Ni", "share_of_atoms": 0.375}, {"formula": "Cu", "share_of_atoms": 0.062}], "energy_above_that_mixture_meV_per_atom": 37}, "notes_on_the_results": {"notes": ["The relaxed crystal is itself among the listed phases, one from Alexandria."]}, "run_times": {"relaxation_and_ground_state": ["The learned potential PET-OMat, first guess at the structure, which DFT may not use (16 atoms): 12 s on 4 vCPUs (AMD EPYC).", "r²SCAN single point, 2 runs (16 atoms): 56 s (288 k-points, light settings) and 64 s (75 k-points, spin-polarised) on 4 vCPUs (Intel Xeon).", "r²SCAN single point, 55 runs (spin-polarised): from 19 s (16 atoms, 288 k-points, light settings) to 5.8 min (16 atoms, 1,372 k-points) on 16 vCPUs, summing to 67 min.", "r²SCAN relaxation, 3 runs (spin-polarised): from 39 s (16 atoms, 256 k-points, 5 steps) to 2.1 min (32 atoms, 128 k-points, 6 steps) on 16 vCPUs, summing to 4.0 min.", "r²SCAN single point, with its SCF unconverged (32 atoms, 144 k-points, spin-polarised, light settings): 4.8 min on 16 vCPUs (AMD EPYC).", "r²SCAN single point (32 atoms, 144 k-points, spin-polarised, light settings): 6.7 min on 32 vCPUs (AMD EPYC).", "r²SCAN single point with band energies (16 atoms, 1,372 k-points, bands at 219 k-points, spin-polarised): 4.4 min on 16 vCPUs (Intel Xeon).", "Together these used 25 vCPU-hours."]}}